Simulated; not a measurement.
{"formula": "CsAgF3", "space_group": "I4/mmm", "property": "magnetic ground state among collinear orders", "method": {"name": "r²SCAN", "program": "dft", "known_error": "On oxides and halides that come out as metals without a U in our tests, it told rightly whether a magnet has a net moment or is an antiferromagnet in 25 of 44, and gave moments to 32 of 38 that have no magnetic order. Its competing phases and elements may have used any of our builds. Put on one zero, their energies agreed within 0.13 meV per atom in nine of ten, but about one magnetic run in fifty ended in another state."}, "notes": ["The moments are spins alone, and a site's is that within a sphere whose radius is about 0.4 of its atom's shortest bond.", "A label such as Ag1 counts that element's sites, in the structure's order.", "Without a U, r²SCAN can turn an insulating oxide or halide with moments into a metal.", "r²SCAN can give a metal moments that are too large, or that the real one lacks, and can choose the wrong order."], "caution": "Some of these results are doubtful; see the notes after them.", "values": {"magnetic_order": "antiferromagnetic", "kind_of_order_is_decided_in_this_method": true, "net_moment_μB_per_formula_unit": 0.0, "site_moments_μB": {"Ag1": [0.22, -0.22], "Ag2": [0.34, -0.34], "F1": [0.07, -0.07], "F2": [0.05, -0.05]}, "list_of_orders": [{"order": "the ground state's order (spins opposed in all of the Ag1–Ag2 pairs at 4.40 Å and none at 4.55 Å)", "energy_meV_per_magnetic_atom": -0.7}, {"order": "parallel spins on Ag2 with Ag1 opposed (0.2 μB on only half of the Ag)", "energy_meV_per_magnetic_atom": 0}, {"order": "no moments", "energy_meV_per_magnetic_atom": 1.4}]}, "structure": {"cell": {"a": 6.232, "c": 9.07}, "sites": [["Cs", "4d", 0, 0.5, 0.25], ["Ag", "2a", 0, 0, 0], ["Ag", "2b", 0, 0, 0.5], ["F", "4e", 0, 0, 0.2296], ["F", "8h", 0.2606, 0.2606, 0]], "relaxed_in": "r²SCAN", "starting_structure": "a calculated one from the Open Quantum Materials Database"}, "ground_state": {"method": "r²SCAN", "program": "dft", "energy_above_hull_meV_per_atom": 0}, "notes_on_the_results": {"notes": ["By their coarse meshes of k-points, the list's energies can be several meV off.", "Spins are opposed in all of the Ag1–Ag2 pairs at 4.41 Å and in none at 4.53 Å. The spins form alternating (100) layers, 3.1 Å apart. The pairs that F bridges at over 140° are Ag–F–Ag at 4.41 Å (180°), all opposed; and Ag–F–Ag at 4.53 Å (180°), all parallel.", "This is the lowest state found from eight collinear starts. The list's distances and energies, per Ag, are from rougher runs with fewer k-points, on the structure relaxed from parallel spins. With the two compared states relaxed and with the full k-points, this state lies 5.3 meV per Ag below parallel spins."]}}